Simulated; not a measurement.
{"title": "The residual resistivity of Al3Ni (space group Pnma) with vacancies on sites of Al, 6.2 for each 100 of all its sites, which is 8% of its Al sites", "composition, at.%": {"Al": 73.3, "Ni": 26.7}, "the perfect crystal": "Al3Ni (space group Pnma), Pnma (62)", "series": ["The residual resistivity of Al3Ni (space group Pnma) with vacancies on sites of Al", "The residual resistivity of Al3Ni (space group Pnma) with defects, about 6 for each 100 of all the crystal's sites", "The residual resistivity of aluminides with vacancies on sites of Al, about 6 for each 100 of all the crystal's sites"], "method": "The Kubo–Greenwood formula, summed by our own script on the levels and velocities of plane-wave PAW DFT in VASP 6.6.1, in r²SCAN, PBEsol and LDA, all on structures that PBEsol relaxed at 400 eV on 2×2×2 k-points. Each method has one self-consistent run on each cell, on 8 other inequivalent k-points, at 400 eV, with a Gaussian smearing of 0.1 eV and the PBE PAW datasets Al and Ni. These cells have no spin, since PBEsol, begun with parallel moments, had kept none over 0.15 μB by the end of its relaxation, though its iterations can lose weak ones. A periodic cell conducts perfectly by itself, so each one's conductivity, as a mean over directions, was summed with an added scattering rate η of 0.1 to 0.5 eV (a Lorentzian's half width), and fitted to 1/(ρ + aη) + cη. The result is the cells' mean ρ, and the extrapolation is our own. The atoms are at rest, so it leaves out phonons, as well as grain boundaries, surfaces, spin–orbit coupling and localisation beyond the cell.", "structures found by": "Three supercells of different shapes each had 144 Al and 48 Ni sites. In each, 12 random Al atoms were taken out. Each cell was shaken and relaxed on the learned potential PET-MAD, and PBEsol then relaxed its atoms and its cell. The disorder is frozen in, and wasn't annealed. We didn't calculate whether the crystal would hold so much, or would hold it in this form, so a real film may instead have other defects, clusters or a second phase.", "our tests": "We compared about 680 of our results with about 3 defects for each 100 sites, in PBEsol, with the dilute limit by another method and program, which they needn't match exactly. In hosts with ample carriers, about 530 defects with no spin gave a median of 0.99 times that limit, with four fifths between 0.78 and 1.22 times, and all between 0.3 and 2.5. Another 70 weak scatterers, whose limit is under 5 µΩ·cm, gave 0.8 to 2.3 times, and 34 that were run with spin 0.2 to 1.9. In semimetals and other hosts with few carriers, 46 gave 0.1 to 3.3 times. That leaves out the cases that we call unresolved and ten whose guests lay in another place, and no larger amount was compared. The functionals share these errors, so their spread is no bound on them.", "lab check": "This method narrowly passed its lab check on crystals. r²SCAN (or PBEsol, for three with moments) was off by a factor of 1.32 on average, where our limit for passing is 1.35, against the measured residual resistivities of 21 crystals with 2 to 26% of vacancies or solutes. It gave 0.6 to 1.3 times the measured value, but 3.5 times for one nitride whose perfect crystal is unstable. It put in the right order all ten pairs that differ only in amount, and whose measured values differ by over 20%. None had interstitials or exchanged atoms, and none was of NiAl, TiN, Ru, Mo, Rh or Ir.", "doubts": ["Some of these results are doubtful; see the notes after them."], "results": {"r²SCAN": {"the residual resistivity, in µΩ·cm": 42.3, "the same from each cell alone, µΩ·cm": [36.1, 47.9, 42.9], "the same from η of 0.2 to 0.6 eV, µΩ·cm": 48.8, "states at the Fermi level, per eV and atom": 0.28, "the perfect crystal's states there": 0.26}, "PBEsol": {"the residual resistivity, in µΩ·cm": 40.5, "the same from each cell alone, µΩ·cm": [35.6, 43.7, 42.0], "the same from η of 0.2 to 0.6 eV, µΩ·cm": 46.6, "states at the Fermi level, per eV and atom": 0.31, "the perfect crystal's states there": 0.28}, "LDA": {"the residual resistivity, in µΩ·cm": 40.5, "the same from each cell alone, µΩ·cm": [35.8, 43.6, 42.1], "the same from η of 0.2 to 0.6 eV, µΩ·cm": 46.6, "states at the Fermi level, per eV and atom": 0.31, "the perfect crystal's states there": 0.28}}, "the methods' range, as % of their mean": 4, "the resistivity over the number of defects for each 100 of all the sites, µΩ·cm": {"r²SCAN": 6.8, "PBEsol": 6.5, "LDA": 6.5}, "each element's rough share of the states at the Fermi level within the atoms' spheres, in r²SCAN, %": {"Al": 31, "Ni": 69}, "the relaxed cells, in PBEsol": {"density, g/cm³": 4.09, "the perfect crystal's density, g/cm³": 4.03, "swelling over the perfect crystal with as many sites, % by volume (unsure by 0.5 points or more)": -6.2, "the largest principal strain of any cell against the perfect crystal, at equal volumes, % (unsure by up to 2 points)": 12.6, "rms move of the atoms from their sites, Å": 0.73, "shortest and typical distance from an atom of the first element to the nearest of the second, Å": {"Ni–Ni": [3.81, 3.95], "Ni–Al": [2.29, 2.36], "Al–Al": [2.54, 2.65]}}, "the first cell": {"vectors, Å": [[14.149, -0.061, 0.036], [-0.036, 0.084, -12.276], [-0.067, 14.865, -0.092]], "atoms, Å": [["Al", 0.19, 1.4, -4.15], ["Al", 1.24, 2.98, -6.1], ["Al", 2.05, 14.29, -7.97], ["Al", 2.29, 4.61, -4.05], ["Al", 5.88, 6.7, -6.08], ["Al", 4.5, 0.62, -8.47], ["Al", 4.93, 3.36, -7.63], ["Al", 3.47, 1.48, -6.19], ["Al", 6.99, 5.35, -8.15], ["Al", 3.44, 5.76, -6.12], ["Al", 14.03, 1.99, -12.1], ["Al", 1.16, 3.05, -2.18], ["Al", 1.17, 0.37, -1.68], ["Al", 2.08, 4.39, -12.24], ["Al", 4.65, 3.37, -4.69], ["Al", 5.97, 6.81, -2.22], ["Al", 4.92, 0.71, -3.98], ["Al", 5.7, 4.19, -2.2], ["Al", 1.58, 7.01, -12.11], ["Al", 3.56, 1.8, -2.05], ["Al", 7.0, 5.11, -4.29], ["Al", 3.42, 5.9, -1.96], ["Al", 0.03, 1.42, -7.98], ["Al", 0.84, 3.17, -9.96], ["Al", 1.51, 0.5, -10.45], ["Al", 2.42, 4.35, -8.19], ["Al", 4.78, 3.03, -0.07], ["Al", 5.89, 6.89, -10.27], ["Al", 4.08, 0.45, -11.98], ["Al", 5.63, 4.32, -10.18], ["Al", 2.13, 6.97, -8.34], ["Al", 3.41, 2.47, -10.18], ["Al", 7.16, 5.3, -0.1], ["Al", 3.45, 5.85, -10.42], ["Al", 14.03, 9.44, -4.11], ["Al", 1.14, 10.61, -6.37], ["Al", 1.28, 7.9, -5.86], ["Al", 2.18, 11.83, -4.02], ["Al", 3.98, 10.87, -8.76], ["Al", 5.67, 14.22, -6.16], ["Al", 4.7, 8.13, -8.11], ["Al", 6.02, 11.6, -6.81], ["Al", 2.38, 14.52, -4.54], ["Al", 3.55, 9.59, -6.25], ["Al", 7.3, 13.7, -8.2], ["Al", 3.46, 12.58, -6.33], ["Al", 0.02, 9.14, -12.1], ["Al", 1.07, 10.45, -1.92], ["Al", 1.41, 7.84, -2.5], ["Al", 2.18, 12.05, -12.32], ["Al", 4.79, 10.7, -4.31], ["Al", 5.81, 14.26, -1.91], ["Al", 4.25, 7.92, -4.18], ["Al", 5.5, 11.63, -1.97], ["Al", 3.59, 9.52, -2.08], ["Al", 6.88, 12.7, -4.12], ["Al", 3.22, 13.47, -2.03], ["Al", 1.33, 10.62, -10.09], ["Al", 0.03, 8.98, -8.37], ["Al", 4.46, 10.73, -11.75], ["Al", 5.89, 14.24, -10.43], ["Al", 4.65, 7.95, -0.14], ["Al", 6.39, 11.55, -9.74], ["Al", 3.19, 8.68, -10.28], ["Al", 6.9, 12.62, -12.26], ["Al", 3.37, 13.12, -10.21], ["Al", 7.18, 2.25, -4.04], ["Al", 7.97, 3.39, -6.45], ["Al", 8.34, 0.59, -6.05], ["Al", 9.47, 4.01, -3.97], ["Al", 12.01, 3.08, -8.06], ["Al", 12.79, 6.83, -6.18], ["Al", 11.26, 0.44, -8.0], ["Al", 13.03, 4.25, -5.96], ["Al", 9.37, 6.69, -4.17], ["Al", 10.5, 2.24, -5.94], ["Al", 14.03, 5.41, -8.24], ["Al", 10.43, 5.12, -6.27], ["Al", 6.94, 1.35, -12.13], ["Al", 8.23, 3.18, -1.59], ["Al", 8.28, 0.58, -2.07], ["Al", 9.97, 4.14, -11.79], ["Al", 12.17, 3.21, -3.71], ["Al", 11.83, 7.92, -3.82], ["Al", 11.71, 0.58, -4.09], ["Al", 13.24, 6.74, -1.47], ["Al", 9.41, 6.7, -12.09], ["Al", 10.73, 2.01, -1.78], ["Al", 14.05, 5.75, -3.95], ["Al", 10.7, 5.4, -2.02], ["Al", 6.99, 1.65, -8.21], ["Al", 7.97, 3.08, -10.32], ["Al", 8.69, 0.46, -9.88], ["Al", 9.79, 4.34, -8.93], ["Al", 13.1, 4.11, -1.11], ["Al", 13.31, 6.87, -10.5], ["Al", 11.73, 0.65, -11.96], ["Al", 12.5, 4.28, -10.46], ["Al", 9.36, 6.75, -8.25], ["Al", 10.65, 2.16, -10.15], ["Al", 6.95, 8.96, -4.03], ["Al", 8.28, 10.61, -5.86], ["Al", 8.22, 8.06, -6.21], ["Al", 10.27, 11.23, -4.2], ["Al", 11.75, 10.59, -8.02], ["Al", 13.12, 14.3, -6.32], ["Al", 11.71, 7.95, -8.41], ["Al", 12.8, 11.57, -5.7], ["Al", 9.31, 13.97, -4.06], ["Al", 0.12, 12.5, -8.09], ["Al", 10.46, 13.03, -6.31], ["Al", 7.02, 9.71, -12.15], ["Al", 8.13, 10.67, -2.21], ["Al", 8.35, 7.96, -1.91], ["Al", 9.3, 11.53, -11.89], ["Al", 12.64, 14.17, -1.96], ["Al", 10.71, 9.18, -6.0], ["Al", 12.87, 11.49, -2.54], ["Al", 9.23, 14.19, -12.33], ["Al", 10.62, 9.54, -2.07], ["Al", -0.05, 13.44, -4.08], ["Al", 10.4, 12.55, -1.95], ["Al", 7.05, 9.52, -8.19], ["Al", 10.39, 9.73, -10.18], ["Al", 8.19, 8.24, -10.23], ["Al", 9.01, 11.62, -8.36], ["Al", 11.96, 10.62, -0.08], ["Al", 13.08, 14.33, -9.87], ["Al", 11.59, 8.12, -12.12], ["Al", 12.88, 11.73, -10.18], ["Al", 13.95, 13.19, -12.22], ["Al", 10.51, 13.21, -10.01], ["Ni", 5.93, 1.79, -6.05], ["Ni", 2.33, 1.9, -8.21], ["Ni", 1.06, 5.49, -6.17], ["Ni", 4.67, 5.61, -4.03], ["Ni", 6.01, 1.81, -1.96], ["Ni", 2.5, 2.09, -4.12], ["Ni", 1.09, 5.5, -1.95], ["Ni", 4.85, 5.49, -0.1], ["Ni", 5.7, 1.91, -10.24], ["Ni", 2.32, 1.92, -0.02], ["Ni", 1.17, 5.52, -10.19], ["Ni", 4.59, 5.69, -8.26], ["Ni", 5.91, 9.22, -6.08], ["Ni", 2.32, 9.3, -8.17], ["Ni", 1.12, 13.0, -6.04], ["Ni", 4.51, 13.12, -4.05], ["Ni", 5.95, 9.22, -1.95], ["Ni", 2.32, 9.42, -4.13], ["Ni", 0.91, 12.84, -2.02], ["Ni", 4.58, 12.97, -0.11], ["Ni", 5.68, 9.25, -10.19], ["Ni", 2.38, 9.39, -0.07], ["Ni", 0.97, 13.03, -10.23], ["Ni", 4.83, 13.11, -8.3], ["Ni", 12.88, 1.87, -5.97], ["Ni", 9.37, 2.02, -8.08], ["Ni", 8.18, 5.75, -6.2], ["Ni", 11.66, 5.52, -4.25], ["Ni", 13.09, 1.73, -1.99], ["Ni", 9.5, 1.62, -3.85], ["Ni", 8.24, 5.53, -2.21], ["Ni", 11.69, 5.74, -12.2], ["Ni", 12.96, 1.8, -9.98], ["Ni", 9.31, 1.76, -12.12], ["Ni", 8.1, 5.62, -10.24], ["Ni", 11.72, 5.55, -8.17], ["Ni", 13.04, 9.19, -6.25], ["Ni", 9.46, 9.2, -8.06], ["Ni", 8.09, 12.99, -6.11], ["Ni", 11.68, 13.05, -4.06], ["Ni", 13.0, 9.15, -1.92], ["Ni", 9.32, 9.1, -4.04], ["Ni", 8.04, 13.05, -2.06], ["Ni", 11.56, 13.07, -12.19], ["Ni", 12.73, 9.35, -10.19], ["Ni", 9.38, 9.18, -12.28], ["Ni", 8.18, 13.04, -10.31], ["Ni", 11.92, 12.97, -8.12]]}, "notes_on_the_results": {"doubts": ["In the relaxation up to 39% of a cell's atoms on sites moved by over 0.6 Å, so the lattice has partly rebuilt itself, and the name says only how it began.", "A cell changed its shape by 13%, which a film's surroundings might not allow.", "A relaxation stopped early, with forces of up to 0.19 eV/Å and pressures of up to 0.1 GPa."]}, "run_times": ["relaxations with the learned potential PET-MAD, and not DFT, 4 runs (180 to 192 atoms): 55 to 243 s each on 4 vCPUs (AMD EPYC).", "PBEsol test for moments, in VASP, 4 runs (180 to 192 atoms): 635 to 1,038 s each on 32 vCPUs (AMD EPYC).", "PBEsol relaxation, in VASP, 10 runs (180 to 192 atoms): 763 to 3,123 s each on 32 vCPUs (AMD EPYC, Intel Xeon).", "r²SCAN single point with optical matrix elements, in VASP, 6 runs (180 to 192 atoms): 1,377 to 4,724 s each on 32 vCPUs (AMD EPYC, Intel Xeon).", "PBEsol single point with optical matrix elements, in VASP, 6 runs (180 to 192 atoms): 749 to 1,398 s each on 32 vCPUs (AMD EPYC, Intel Xeon).", "LDA single point with optical matrix elements, in VASP, 6 runs (180 to 192 atoms): 1,078 to 1,431 s each on 32 vCPUs (AMD EPYC, Intel Xeon)."]}